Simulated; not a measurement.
{"formula": "MgZn2O3", "space_group": "Cc", "property": "dielectric response", "method": {"name": "r²SCAN perturbation theory, at 0 K", "program": "dft", "known_error": "In our tests against measurements, in r²SCAN, electronic permittivities of main-group and closed-shell compounds were typically 4% too high (65 crystals), and static ones under 20 were 4% off (85, mostly measured at room temperature)."}, "notes": ["The indices and the reflectance, at normal incidence, hold well below the gap and above the vibrations, and the polarisability is by Clausius and Mossotti's relation. A single permittivity is a mean over directions, and the single index and the reflectance follow from the mean electronic permittivity. The principal indices are listed lowest first, and the birefringence is their spread.", "Tensors have x along a and y in the plane of a and b, and a Born tensor is that of the atom at its site's listed position, with a row for each direction of the field. An element's sites are numbered in the structure's order.", "The listed frequencies are harmonic, at Γ and transverse, with each degenerate set given once. Stability away from Γ wasn't calculated.", "The static permittivity is for a cell that keeps its shape, so it leaves out any part from a piezoelectric strain.", "The remaining notes are on the crystal's structure and ground state.", "The gap of an oxide of Zn, Cd, In or tetravalent Sn in r²SCAN is often half the real one."], "caution": "The crystal's structure or ground state is in some doubt; see the notes after the results.", "values": {"static_permittivity": 7.6, "electronic_permittivity": 3.69, "ionic_permittivity": 3.9, "refractive_index": 1.92, "principal_refractive_indices": [1.919, 1.919, 1.928], "birefringence": 0.009, "reflectance_below_the_gap": 0.1, "electronic_polarisability_Å3_per_formula_unit": 8.0, "static_permittivity_tensor": [[7.56, 0, -0.05], [0, 7.56, 0], [-0.05, 0, 7.67]], "electronic_permittivity_tensor": [[3.69, 0, -0.01], [0, 3.68, 0], [-0.01, 0, 3.71]], "born_charges_e": [{"site": "Mg", "mean": 1.9, "tensor": [[1.91, -0.01, 0.03], [-0.01, 1.92, -0.07], [0.04, 0.07, 1.87]]}, {"site": "Zn1", "mean": 2.03, "tensor": [[2.01, 0.11, 0.05], [-0.13, 2.01, -0.08], [0.04, 0.08, 2.05]]}, {"site": "Zn2", "mean": 2.02, "tensor": [[2.02, 0.11, -0.09], [-0.12, 2.01, -0.01], [-0.1, 0, 2.05]]}, {"site": "O1", "mean": -2.0, "tensor": [[-1.83, 0.04, 0.12], [0, -2.08, -0.02], [0.12, 0, -2.09]]}, {"site": "O2", "mean": -2.01, "tensor": [[-2.05, 0.16, -0.07], [0.13, -1.88, -0.1], [-0.06, -0.09, -2.1]]}, {"site": "O3", "mean": -1.94, "tensor": [[-2.07, 0.12, -0.04], [0.12, -1.98, -0.1], [-0.04, -0.07, -1.77]]}], "infrared_active_frequencies_cm-1": [100, 100, 123, 132, 149, 160, 183, 191, 210, 228, 285, 304, 310, 321, 373, 410, 424, 428, 445, 454, 466, 474, 507, 510, 515, 521, 523, 526, 540, 543, 545, 551, 557], "permittivity_that_each_adds": [0.0, 0.0, 0.0, 0.0, 0.0, 0.02, 0.03, 0.01, 0.04, 0.05, 0.1, 0.0, 0.16, 0.06, 0.03, 0.99, 0.8, 0.65, 0.11, 0.05, 0.25, 0.07, 0.14, 0.0, 0.0, 0.01, 0.04, 0.08, 0.02, 0.02, 0.06, 0.1, 0.0], "other_optical_frequencies_cm-1": [], "highest_polar_longitudinal_frequency_cm-1": 637}, "structure": {"cell": {"a": 5.576, "b": 9.65, "c": 5.587, "beta": 109.62}, "sites": [["Mg", "4a", 0, 0.0844, 0], ["Zn", "4a", 0.0005, 0.2495, 0.5022], ["Zn", "4a", 0.0031, 0.4174, 0.0023], ["O", "4a", 0.3742, 0.0837, 0.1265], ["O", "4a", 0.377, 0.25, 0.6264], ["O", "4a", 0.3783, 0.4184, 0.1275]], "relaxed_in": "r²SCAN", "starting_structure": "a calculated one from the Alexandria database"}, "ground_state": {"method": "r²SCAN", "program": "dft", "energy_above_hull_meV_per_atom": 47, "magnetic_order": "none"}, "notes_on_the_results": {"notes": ["Of the 3.90 that the ions add to the mean permittivity, 0.99 comes from the vibration at 410 cm⁻¹ (kinetic energy 83% O and 13% Zn), 0.80 from that at 424 cm⁻¹ (81% O and 10% Zn) and 0.65 from that at 428 cm⁻¹ (81% O and 11% Zn). The lowest vibration that adds 0.1 or more is at 285 cm⁻¹ (49% Zn, 33% Mg and 18% O), and adds 0.10. The polar vibrations' mean frequency, weighted by what each adds and taken over inverse squares, is 406 cm⁻¹. That leaves out those under 210 cm⁻¹, which together add only 0.06.", "The lowest optical vibration's kinetic energy is 77% Zn and 16% O, and the highest one's 90% O.", "The remaining notes are on the crystal's structure and ground state.", "Learned potentials relaxed some other structures of this formula and put them higher, and DFT didn't calculate them, so one may still be lower."]}, "run_times": {"this_property": ["r²SCAN DFPT Γ-point phonons, permittivity and Born charges with their ground state (12 atoms, 96 k-points, further k-points of its own for the field's response): 63 s on 16 vCPUs (AMD EPYC)."]}}